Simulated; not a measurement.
{"formula": "C18H12Br2N2Pd", "space_group": "P-1", "property": "spin–orbit splittings at the band edges", "method": {"name": "r²SCAN with spin–orbit coupling", "program": "dft", "known_error": "In our tests on 11 semiconductors with no atom heavier than tellurium, r²SCAN's split-off energies were typically 5% under the measured ones (in Carrier and Wei, arXiv:cond-mat/0403409), while its gaps are usually too narrow, and its spin splittings have had only one test against measurement (Sakano et al., arXiv:1205.3005)."}, "notes": ["The bands, and so the gap, were made self-consistent with spin–orbit coupling, with no atom moved.", "The crystal has an inversion, which with time reversal keeps every level twofold, so no band's spins are split.", "Coordinates of k are in the reciprocal axes of the conventional cell."], "caution": "The crystal's structure or ground state is in some doubt; see the notes after the results.", "values": {"r²SCAN_gap_without_the_coupling_eV": 1.8, "r²SCAN_gap_with_the_coupling_eV": 1.74, "valence_top_at": "near k = (0.17, 0.17, 0.42)", "conduction_bottom_at": "near k = (0.17, 0.46, 0.54)", "valence_spin_splitting_meV": 0, "valence_spin_splitting_coefficient_α_eV_Å": 0, "conduction_spin_splitting_meV": 0, "conduction_spin_splitting_coefficient_α_eV_Å": 0}, "structure": {"cell": {"a": 8.892, "b": 8.805, "c": 11.08, "alpha": 73.95, "beta": 70.02, "gamma": 88.13}, "sites": [["N", "2i", 0.0528, 0.2343, 0.2791], ["N", "2i", 0.093, 0.711, 0.489], ["H", "2i", 0.0242, 0.6136, 0.9279], ["H", "2i", 0.0449, 0.1354, 0.8163], ["H", "2i", 0.1367, 0.4114, 0.8349], ["H", "2i", 0.1929, 0.0775, 0.6038], ["H", "2i", 0.1626, 0.7111, 0.0607], ["H", "2i", 0.313, 0.0499, 0.4243], ["H", "2i", 0.3118, 0.4989, 0.4665], ["H", "2i", 0.3721, 0.5217, 0.0602], ["H", "2i", 0.386, 0.2708, 0.7769], ["H", "2i", 0.4423, 0.4108, 0.2662], ["H", "2i", 0.4511, 0.0269, 0.199], ["H", "2i", 0.4848, 0.1217, 0.9561], ["Pd", "2i", 0.1855, 0.7354, 0.6299], ["C", "2i", 0.0098, 0.1833, 0.7293], ["C", "2i", 0.0357, 0.2028, 0.5033], ["C", "2i", 0.0907, 0.149, 0.6116], ["C", "2i", 0.0852, 0.3269, 0.0456], ["C", "2i", 0.1183, 0.1744, 0.3736], ["C", "2i", 0.1165, 0.7149, 0.2639], ["C", "2i", 0.1368, 0.2388, 0.1494], ["C", "2i", 0.1632, 0.6583, 0.379], ["C", "2i", 0.1746, 0.3386, 0.9145], ["C", "2i", 0.1958, 0.665, 0.1489], ["C", "2i", 0.2623, 0.098, 0.3468], ["C", "2i", 0.2801, 0.5462, 0.378], ["C", "2i", 0.284, 0.1633, 0.1161], ["C", "2i", 0.3124, 0.5592, 0.1493], ["C", "2i", 0.3171, 0.26, 0.881], ["C", "2i", 0.341, 0.0872, 0.22], ["C", "2i", 0.3525, 0.4973, 0.2652], ["C", "2i", 0.3706, 0.1748, 0.9805], ["Br", "2i", 0.2809, 0.8154, 0.7857], ["Br", "2i", 0.4663, 0.7526, 0.4888]], "relaxed_in": "r²SCAN+rVV10", "starting_structure": "a measured one from the Crystallography Open Database"}, "ground_state": {"method": "r²SCAN+rVV10", "program": "dft", "energy_above_hull_meV_per_atom": 223, "magnetic_order": "none"}, "notes_on_the_results": {"notes": ["Without the coupling, neither edge is a threefold level that lies clear of the other bands, so no split-off energy is given.", "The remaining notes are on the crystal's structure and ground state.", "In our tests on crystals of molecules, so narrow a gap in r²SCAN+rVV10 was typically 25 to 40% narrower than HSE06's."]}, "run_times": {"this_property": ["r²SCAN single point, 2 runs (70 atoms): 22 s (18 k-points) and 53 s (72 k-points) on 16 vCPUs (Intel Xeon).", "r²SCAN single point with band energies, 3 runs (70 atoms, 18 k-points): from 22 s (bands at 15 k-points) to 55 s (bands at 68 k-points) on 16 vCPUs (Intel Xeon), summing to 2.0 min.", "r²SCAN+SOC single point with band energies (70 atoms, 18 k-points, with a search for the band edges over many further k-points): 53 s on 16 vCPUs (Intel Xeon).", "Together these used 67 vCPU-minutes."]}}